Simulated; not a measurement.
{"formula": "Y2BiSe", "space_group": "R-3m", "property": "relaxed structure and formation energy", "method": {"name": "r²SCAN+rVV10", "program": "our DFT code"}, "notes": ["A learned potential took the relaxation's first steps, and DFT finished it. No distortion of lower symmetry was looked for, except any that an order of spins or orbitals brings, so the crystal may be unstable against one.", "The values with spin–orbit coupling rest on a further run, with no atom moved. All the others leave it out. In our tests on six compounds, our DFT code and VASP differed by 0.01 eV per atom on average in the coupling's effect on the formation energy.", "The hull is built from a list of measured and predicted phases of these elements, in the same method. Most of those were relaxed by a learned potential and then loosely by DFT, which in a few left the potential's cell as it was.", "In our tests the cohesive energies of 22 transition metals missed by 0.4 eV per atom on average, and a compound carries its elements' errors in proportion.", "Without spin–orbit coupling, which lowers free atoms of Tl, Pb, Bi and Po, the cohesive energy is too high.", "The states at the Fermi level are averaged over about 0.1 eV.", "The formation energy is relative to hcp Y (ferromagnetic in r²SCAN+rVV10, unlike the real metal; the moments lower that metal by about 40 meV per Y atom), rhombohedral Bi and trigonal Se.", "Our list of phases has no other structure of this formula, so none was compared."], "structure": {"cell": {"a": 4.253, "c": 20.88}, "sites": [["Y", "6c", 0, 0, 0.2437], ["Bi", "3a", 0, 0, 0], ["Se", "3b", 0, 0, 0.5]], "relaxed_in": "r²SCAN+rVV10", "before_relaxation": {"source": "a calculated one from the Alexandria database", "space_group": "R-3m", "cell": {"a": 4.28, "c": 21.072}, "sites": [["Y", "6c", 0, 0, 0.243], ["Bi", "3a", 0, 0, 0], ["Se", "3b", 0, 0, 0.5]]}}, "values": {"formation_energy_eV_per_atom": -1.566, "energy_above_hull_meV_per_atom": 25, "cohesive_energy_eV_per_atom": 5.05, "band_gap_eV": 0.0, "states_at_fermi_level_per_eV_per_atom": 0.42, "unenhanced_sommerfeld_coefficient_mJ_per_K2_per_mol_of_atoms": 0.98, "density_g_per_cm3": 7.09, "volume_Å3_per_atom": 27.25, "magnetic_order": "none", "formation_energy_with_spin_orbit_eV_per_atom": -1.554, "band_gap_with_spin_orbit_eV": 0.0, "states_at_fermi_level_with_spin_orbit_per_eV_per_atom": 0.42, "dimensions_of_bonding": 3, "is_polar": false, "nearest_neighbours_Å": {"Y–Se": 2.94, "Y–Bi": 3.09}, "neighbours": {"Y": "3 Se at 2.94 Å and 3 Bi at 3.09 Å", "Bi": "6 Y at 3.09 Å [octahedron]", "Se": "6 Y at 2.94 Å [SeY₆ octahedron]"}, "lowest_mixture_of_other_formulas": [{"formula": "YBi", "space_group": "Fm-3m", "share_of_atoms": 0.5, "formation_energy_eV_per_atom": -1.141, "structure_is_from": "the Materials Project"}, {"formula": "YSe", "space_group": "Fm-3m", "share_of_atoms": 0.5, "formation_energy_eV_per_atom": -2.041, "structure_is_from": "the Materials Project"}], "energy_above_that_mixture_meV_per_atom": 25}, "notes_on_the_results": {"notes": ["Through its 3 Se, Y shares edges with 3 Y, and corners with 9 Y (Y–Se–Y 93 to 180°). That count leaves out Bi.", "No lower state came from starting with parallel spins."], "on_the_method": {"known_error": "On compounds with a large volume per atom in our tests, it missed measured formation enthalpies by 0.06 eV per atom and volumes by 1.7% on average. Its competing phases and elements may have used any of our builds. Put on one zero, their energies agreed within 0.13 meV per atom in nine of ten, but about one magnetic run in fifty ended in another state."}}, "run_times": {"relaxation_and_ground_state": ["The learned potential PET-MAD, first guess at the structure, which DFT may not use (4 atoms): 13 s on 4 vCPUs (AMD EPYC).", "Our DFT code, r²SCAN+rVV10 single point, 4 runs (4 atoms): from 6 s (338 k-points, light settings) to 9 s (338 k-points, spin-polarised, light settings) on 4 vCPUs (AMD EPYC), summing to 30 s.", "Our DFT code, r²SCAN+rVV10 relaxation (4 atoms, 392 k-points, 5 steps): 13 s on 4 vCPUs (AMD EPYC).", "Our DFT code, r²SCAN+rVV10 relaxation (4 atoms, 2,048 k-points, 4 steps): 14 s on 16 vCPUs (AMD EPYC).", "Our DFT code, r²SCAN+rVV10 single point with band energies (4 atoms, 500 k-points, bands at 213 k-points): 10 s on 4 vCPUs (AMD EPYC).", "Our DFT code, r²SCAN+rVV10 single point with density of states (4 atoms, 1,372 k-points): 16 s on 4 vCPUs (AMD EPYC).", "Our DFT code, r²SCAN+rVV10+SOC single point with density of states (4 atoms, 1,372 k-points): 13 s on 16 vCPUs (AMD EPYC).", "Together these used 13 vCPU-minutes."]}}